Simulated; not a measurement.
{"formula": "HgSbP", "space_group": "P3m1", "property": "orbital make-up of the electronic states", "method": {"name": "r²SCAN+rVV10, with Löwdin's projections of the states", "program": "our DFT code", "known_error": "In our tests on 61 crystals, our DFT code and VASP agreed within 0.05 eV on a centre and 1 point on a share nine times in ten, but another choice of orbitals often changes a share by 10 to 60% of itself, and typically moves a centre by 0.1 eV, or by 0.3 for an early metal's d and 0.7 for a metal's p."}, "notes": ["Our DFT code projects the states on free atoms' orbitals, made orthogonal by Löwdin's method, and our own script averages over energy, so counts and shares are approximate.", "A shell's centre is the mean energy of the middle 80% of its filled states, over all its element's atoms, and its marks are the means around their 10% and 90% points. Its count includes its share of the bonds, so a formally empty shell has one too.", "Energies are from the Fermi level, and states are counted down to −17 eV. A shell may have gaps between its marks, so its centre is a mean and needn't be a level. Weight in a distant band can pull a mark far out, and the centre too.", "Densities of states are of both spins, and are converged to about 5%, except beside narrow peaks and in dips. Those at the Fermi level are averaged over about 0.1 eV, so beside a steep edge they take in its tail.", "The rest of the states lies in shells that aren't named, such as most elements' outer s, or in no orbital, as between the atoms. Most metals' empty p shells aren't projected on, so their neighbours' counts and shares take in part of that weight.", "These states are calculated without spin–orbit coupling, which would split Hg 5d and Sb 5p."], "caution": "The crystal's structure or ground state is in some doubt; see the notes after the results.", "values": {"filled_shells": {"Hg 5d": {"electrons_per_atom": 9.9, "centre_eV": -7.23, "lower_mark_eV": -7.6, "upper_mark_eV": -6.7}, "Sb 5s": {"electrons_per_atom": 1.8, "centre_eV": -9.48, "lower_mark_eV": -13.1, "upper_mark_eV": -3.1}, "Sb 5p": {"electrons_per_atom": 3.1, "centre_eV": -4.21, "lower_mark_eV": -9.7, "upper_mark_eV": -1.2}, "P 3p": {"electrons_per_atom": 3.7, "centre_eV": -3.89, "lower_mark_eV": -8.4, "upper_mark_eV": -1.2}}, "states_at_the_fermi_level_per_eV_per_atom": 0.26, "mean_states_per_eV_per_atom_in_ranges_from_the_fermi_level": {"−1.5 to 0 eV": 0.28, "−0.3 to 0 eV": 0.3, "0 to 0.3 eV": 0.26, "0 to 1.5 eV": 0.39}, "shares_at_the_fermi_level_percent": {"Sb 5p": 34, "P 3p": 32, "Sb 5s": 6, "Hg 5d": 1, "the rest": 27}, "states_at_the_fermi_level_per_eV_per_atom_of_its_element": {"Hg 5d": 0.009, "Sb 5s": 0.047, "Sb 5p": 0.26, "P 3p": 0.25}}, "structure": {"cell": {"a": 3.86, "c": 5.565}, "sites": [["Hg", "1a", 0, 0, 0], ["Sb", "1b", "1/3", "2/3", 0.4003], ["P", "1c", "2/3", "1/3", 0.658]], "relaxed_in": "r²SCAN+rVV10", "starting_structure": "a calculated one from the Alexandria database"}, "ground_state": {"method": "r²SCAN+rVV10", "program": "our DFT code", "energy_above_hull_meV_per_atom": 122, "magnetic_order": "none"}, "notes_on_the_results": {"notes": ["Within 1.5 eV of the Fermi level the density of states, per eV and atom and averaged over about 0.1 eV, is highest (0.59) at the upper end of that range. Within 1.5 eV of the Fermi level it is lowest (0.25) at −0.95 eV.", "The remaining notes are on the crystal's structure and ground state.", "The crystal's relaxation moved far from the starting structure.", "The crystal's strongest bonds, judged by their lengths, formed layers before its relaxation, and now form a three-dimensional network."]}, "run_times": {"this_property": ["Our DFT code, r²SCAN+rVV10 single point with density of states (3 atoms, 847 k-points, 4,800-point k-mesh for the density of states): 27 s on 4 vCPUs (AMD EPYC)."]}}